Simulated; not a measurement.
{"material": "TiNi on GaN(10-10)", "family": "contacts to nitride semiconductors", "design": {"semiconductor": "GaN", "face": "(10-10)", "contact": "TiNi"}, "name": "TiNi on GaN(10-10)", "semiconductor": "GaN", "semiconductor_face": "(10-10)", "contact": "TiNi", "contact_structure": "relaxed from COD 9010010", "contact_space_group": "P2_1/m", "spin": "none, so any magnetic order is left out", "terminating_element": null, "segregated_element": null, "method": "Periodic cells of alternating semiconductor and contact, each with two interfaces and its own orientation of the contact, which takes the strain. The learned potential PET-MAD chose each cell's endings and arrangement. Our DFT code then relaxed all but the semiconductor's middle in r²SCAN (PAW, 480 eV). A barrier joins r²SCAN's Fermi level to the bulk's HSE06 band edges through the electrostatic potential in that middle, with spin–orbit coupling in the valence edge. It and the interface energy are means of the cell's two interfaces. The interface energy is against the bulk semiconductor and the strained contact, whose strain energy is the learned potential's, at the chemical potentials given, which are in the middle of any range that is left free, and against the pure element for any added atoms. That with no reservoir has each cell at the potentials that favour it least, of those that the two crystals allow. A relaxation has settled once its forces are under 0.12 eV/Å and the next step promises under 0.03 eV, or once they are under 0.35 eV/Å and two steps have gained under 0.03 eV.", "check_against_measurements": {"summary": "This method failed its comparison with measurements on such contacts. Against published electron barriers of 13 contacts on GaN and AlN, it was 1.16 eV off (root mean square), though studies of n-type and p-type layers differ by more than that among themselves. Within one study, the difference between two contacts was 1.00 eV off, which is worse than the 0.42 eV of predicting none. AlGaN₂, BN, most compounds and interface energies are unchecked. That comparison came before the search was made to favour stoichiometric faces, and a rerun of most of its cases was still worse than predicting none. The calculated gaps of GaN and AlN are 3.15 and 5.61 eV, against a measured 3.43 (Liu et al., MRS Proceedings) and 6.02 (Physical Review B 82, 075208, 2010). So these values are this method's, and aren't known to be a real contact's.", "properties": {}}, "notes": ["every interface is clean and at 0 K; the search lets the outer 3 to 4 Å of each crystal mix, which for a reactive metal can take up most or all of the contact, as that may be only 11 Å thick", "the search is short and can miss the lowest arrangement, and the barriers have no image lowering or band bending", "the k-mesh is shifted to leave out the zone's centre, so states at a band's very edge aren't sampled; a negative barrier means that the Fermi level lies in the band, and its size is rough", "VASP supplied the band edges' small steps from the k-mesh to the true extrema, and the spin–orbit shift", "in choosing the cells, any more or less N than a stoichiometric face has was priced at whichever end of the semiconductor's range of chemical potentials favours it least"], "caution": "Some of these results are doubtful; see the notes after them.", "electron_barrier_eV": 0.48, "hole_barrier_eV": 2.67, "hse06_band_gap_eV": 3.15, "interface_energy_J_per_m2": -0.22, "interface_energy_with_no_reservoir_J_per_m2": 0.08, "values_are": "means over the cells", "cells_without_a_result": 0, "barrier_standard_error_eV": 0.27, "barrier_standard_error_is": "from the 0.27 eV by which such a contact's cells usually scatter", "chemical_potentials_against_the_elements_eV": {"Ga": -0.65, "N": -0.65, "Ti": -0.41, "Ni": -0.41}, "cells": [{"contact_face": "(010)", "contact_strains_percent": [-2.3, -6.6], "area_angstrom2": 49.7, "formula": "Ga45N46Ni28Ti31", "electron_barrier_eV": 0.48, "hole_barrier_eV": 2.67, "interface_energy_J_per_m2": -0.22, "rough_electron_barriers_at_the_semiconductors_upper_and_lower_faces_from_the_field_in_its_middle_eV": [0.39, 0.57], "k_mesh": [4, 4, 1], "largest_force_eV_per_angstrom": 0.05, "relaxation_settled": true, "thickest_mixed_layer_angstrom": 3.1, "contact_atoms": 59, "contact_atoms_over_3.6_angstrom_from_the_semiconductors": 28, "structure_from_the_learned_potential": {"lattice_angstrom": [[-3.188, 5.194, 0.0], [-6.377, -5.194, 0.0], [-0.217, 2.519, 37.064]], "species": ["Ti", "Ti", "Ni", "Ni", "Ni", "Ti", "Ti", "Ni", "Ga", "Ni", "Ni", "Ga", "Ni", "Ti", "Ti", "Ni", "Ti", "Ti", "N", "N", "Ti", "Ga", "Ga", "N", "Ga", "N", "N", "N", "N", "N", "Ga", "Ga", "Ga", "N", "N", "N", "Ga", "Ga", "Ga", "Ga", "N", "Ga", "N", "Ga", "N", "Ga", "N", "Ga", "N", "Ga", "N", "Ga", "N", "Ga", "N", "Ga", "N", "Ga", "N", "Ga", "N", "Ga", "N", "Ga", "N", "Ga", "N", "Ga", "N", "Ga", "N", "Ga", "N", "Ga", "N", "Ga", "N", "Ga", "N", "Ga", "N", "Ga", "N", "Ga", "N", "Ga", "N", "Ga", "Ga", "Ga", "N", "N", "N", "Ga", "Ga", "N", "N", "Ga", "N", "N", "N", "N", "Ga", "Ti", "Ga", "N", "Ti", "N", "Ti", "Ti", "Ni", "Ti", "Ti", "Ga", "Ni", "Ni", "Ga", "Ni", "Ti", "Ti", "Ni", "Ni", "Ni", "Ti", "Ni", "Ti", "Ni", "Ni", "Ni", "Ni", "Ti", "Ti", "Ti", "Ti", "Ti", "Ti", "Ti", "Ti", "Ni", "Ni", "Ni", "Ni", "Ni", "Ni", "Ni", "Ni", "Ti", "Ti", "Ti", "Ti"], "cartesian_positions_angstrom": [[-3.28, 4.881, -14.48], [-6.309, -2.684, -14.479], [-3.182, -0.744, -14.464], [-7.068, 1.944, -14.446], [-2.204, 1.615, -14.348], [-5.586, -0.121, -14.312], [-4.622, 2.436, -14.229], [-8.124, 0.498, -12.805], [-1.88, -0.758, -12.575], [-3.611, 0.844, -12.411], [-6.576, -1.281, -12.371], [-7.014, -3.787, -12.249], [-5.972, 1.075, -12.202], [-4.262, -2.135, -12.07], [-2.572, 3.168, -12.005], [-4.746, 2.748, -11.035], [-7.927, 0.198, -10.263], [-4.789, 0.242, -10.158], [-7.997, -1.721, -10.16], [-4.789, -1.812, -10.161], [-1.593, 0.042, -10.1], [-6.398, -2.448, -9.263], [-6.314, 2.669, -9.265], [-6.375, -4.453, -9.218], [-3.257, 2.659, -9.244], [-6.421, 0.647, -9.123], [-3.124, 0.644, -9.121], [-3.192, 3.25, -7.397], [-6.383, -1.953, -7.387], [-3.187, -1.972, -7.388], [-3.181, 5.21, -7.341], [-6.384, -0.006, -7.288], [-3.18, -0.026, -7.285], [-7.981, 0.64, -6.426], [-4.777, 0.635, -6.424], [-1.584, 0.639, -6.429], [-4.787, -2.6, -6.45], [-1.597, 2.597, -6.449], [-4.78, 2.592, -6.443], [-4.782, -0.004, -4.573], [-4.784, -1.959, -4.619], [-1.59, -0.002, -4.578], [-4.783, 3.236, -4.617], [-7.974, -0.002, -4.577], [-7.973, -1.958, -4.619], [-6.377, -2.595, -3.682], [-6.377, -4.552, -3.682], [-3.188, -2.595, -3.682], [-6.377, 0.642, -3.682], [-3.188, 2.599, -3.682], [-3.188, 0.642, -3.682], [-3.188, 0.002, -1.841], [-3.188, -1.955, -1.841], [-6.377, -5.192, -1.841], [-3.188, 3.239, -1.841], [-6.377, 0.002, -1.841], [-6.377, -1.955, -1.841], [-4.783, -2.595, -0.92], [-7.971, 0.642, -0.92], [-4.783, 2.599, -0.92], [-4.783, 0.642, -0.92], [-7.971, -2.595, -0.92], [-1.594, 0.642, -0.92], [-1.594, 0.002, 0.92], [-4.783, 3.239, 0.92], [-7.971, 0.002, 0.92], [-7.971, -1.955, 0.92], [-4.783, 0.002, 0.92], [-4.783, -1.955, 0.92], [-3.188, -2.595, 1.841], [-6.377, 0.642, 1.841], [-3.188, 2.599, 1.841], [-3.188, 0.642, 1.841], [-6.377, -2.595, 1.841], [-6.377, -4.552, 1.841], [-6.377, -5.192, 3.682], [-3.188, 3.239, 3.682], [-6.377, 0.002, 3.682], [-6.377, -1.955, 3.682], [-3.188, 0.002, 3.682], [-3.188, -1.955, 3.682], [-4.779, 2.595, 4.574], [-4.784, 0.64, 4.62], [-7.967, -2.594, 4.577], [-1.592, 0.642, 4.615], [-4.788, -2.595, 4.579], [-7.975, 0.644, 4.62], [-1.573, -0.0, 6.43], [-4.798, 0.003, 6.444], [-7.978, 0.009, 6.447], [-7.956, -1.948, 6.426], [-4.8, -1.951, 6.436], [-4.769, 3.239, 6.432], [-6.384, 2.6, 7.281], [-3.157, 2.616, 7.302], [-3.171, 0.654, 7.371], [-6.392, 0.653, 7.383], [-6.385, -2.584, 7.36], [-6.383, -4.548, 7.417], [-3.213, -1.861, 9.099], [-3.07, 3.214, 9.162], [-6.425, -1.877, 9.214], [-6.454, 0.102, 9.248], [-3.158, 0.089, 9.255], [-0.113, 0.092, 9.295], [-4.795, 0.749, 10.032], [-4.717, 2.76, 10.066], [-7.999, 0.862, 10.149], [-4.792, -2.381, 10.208], [-7.946, -2.505, 10.365], [-1.597, 0.298, 11.173], [-5.731, -4.545, 11.99], [-4.4, 0.617, 12.067], [-2.853, -1.451, 12.174], [-7.358, -1.139, 12.195], [-6.593, 1.437, 12.339], [-3.38, 3.174, 12.403], [-5.187, -2.014, 12.6], [-7.268, -2.813, 14.023], [-1.585, -0.149, 14.195], [-8.812, -0.87, 14.287], [-3.956, -0.79, 14.328], [-3.307, 1.687, 14.316], [-6.342, -0.257, 14.338], [-4.902, -3.64, 14.349], [-5.652, 2.369, 14.403], [-2.56, -1.3, 16.395], [-6.585, 1.196, 16.414], [-1.786, 1.265, 16.342], [-7.365, -1.404, 16.354], [-3.405, 3.174, 16.374], [-4.194, 0.559, 16.42], [-5.83, -4.646, 16.388], [-4.996, -2.068, 16.356], [-5.627, 2.394, 18.453], [-6.43, -0.26, 18.484], [-1.631, -0.195, 18.495], [-7.186, -2.845, 18.493], [-3.241, 1.721, 18.486], [-4.057, -0.904, 18.485], [-8.836, -0.933, 18.483], [-4.847, -3.52, 18.48], [-2.592, -1.316, 20.6], [-6.592, 1.254, 20.543], [-1.768, 1.234, 20.625], [-7.36, -1.449, 20.595], [-3.46, 3.169, 20.594], [-4.223, 0.61, 20.574], [-5.772, -4.724, 20.6], [-4.946, -2.049, 20.587]]}, "structure_relaxed_in_r2scan": {"lattice_angstrom": [[-3.188, 5.194, 0.0], [-6.377, -5.194, 0.0], [-0.22, 2.533, 36.966]], "species": ["Ti", "Ti", "Ni", "Ni", "Ni", "Ti", "Ti", "Ni", "Ga", "Ni", "Ni", "Ga", "Ni", "Ti", "Ti", "Ni", "Ti", "Ti", "N", "N", "Ti", "Ga", "Ga", "N", "Ga", "N", "N", "N", "N", "N", "Ga", "Ga", "Ga", "N", "N", "N", "Ga", "Ga", "Ga", "Ga", "N", "Ga", "N", "Ga", "N", "Ga", "N", "Ga", "N", "Ga", "N", "Ga", "N", "Ga", "N", "Ga", "N", "Ga", "N", "Ga", "N", "Ga", "N", "Ga", "N", "Ga", "N", "Ga", "N", "Ga", "N", "Ga", "N", "Ga", "N", "Ga", "N", "Ga", "N", "Ga", "N", "Ga", "N", "Ga", "N", "Ga", "N", "Ga", "Ga", "Ga", "N", "N", "N", "Ga", "Ga", "N", "N", "Ga", "N", "N", "N", "N", "Ga", "Ti", "Ga", "N", "Ti", "N", "Ti", "Ti", "Ni", "Ti", "Ti", "Ga", "Ni", "Ni", "Ga", "Ni", "Ti", "Ti", "Ni", "Ni", "Ni", "Ti", "Ni", "Ti", "Ni", "Ni", "Ni", "Ni", "Ti", "Ti", "Ti", "Ti", "Ti", "Ti", "Ti", "Ti", "Ni", "Ni", "Ni", "Ni", "Ni", "Ni", "Ni", "Ni", "Ti", "Ti", "Ti", "Ti"], "cartesian_positions_angstrom": [[-3.296, 4.906, -14.456], [-6.303, -2.667, -14.456], [-3.291, -0.746, -14.433], [-7.081, 1.948, -14.42], [-2.205, 1.601, -14.344], [-5.638, -0.097, -14.269], [-4.628, 2.434, -14.225], [-8.132, 0.472, -12.796], [-1.935, -0.768, -12.588], [-3.565, 0.934, -12.376], [-6.568, -1.306, -12.326], [-7.033, -3.796, -12.239], [-5.959, 1.082, -12.161], [-4.263, -2.162, -12.05], [-2.582, 3.219, -11.983], [-4.752, 2.778, -11.009], [-7.915, 0.243, -10.262], [-4.806, 0.256, -10.175], [-7.96, -1.684, -10.147], [-4.805, -1.817, -10.139], [-1.579, 0.065, -10.125], [-6.402, -2.458, -9.25], [-6.317, 2.691, -9.285], [-6.36, -4.457, -9.187], [-3.244, 2.674, -9.267], [-6.408, 0.66, -9.094], [-3.12, 0.648, -9.122], [-3.186, 3.252, -7.385], [-6.381, -1.952, -7.357], [-3.186, -1.961, -7.372], [-3.18, 5.212, -7.356], [-6.381, -0.005, -7.298], [-3.18, -0.014, -7.311], [-7.979, 0.644, -6.414], [-4.774, 0.644, -6.415], [-1.584, 0.645, -6.42], [-4.78, -2.598, -6.458], [-1.599, 2.598, -6.454], [-4.779, 2.6, -6.456], [-4.781, -0.002, -4.588], [-4.782, -1.958, -4.603], [-1.591, -0.001, -4.593], [-4.781, 3.238, -4.604], [-7.975, -0.002, -4.589], [-7.973, -1.957, -4.602], [-6.377, -2.595, -3.682], [-6.377, -4.552, -3.682], [-3.188, -2.595, -3.682], [-6.377, 0.642, -3.682], [-3.188, 2.599, -3.682], [-3.188, 0.642, -3.682], [-3.188, 0.002, -1.841], [-3.188, -1.955, -1.841], [-6.377, -5.192, -1.841], [-3.188, 3.239, -1.841], [-6.377, 0.002, -1.841], [-6.377, -1.955, -1.841], [-4.783, -2.595, -0.92], [-7.971, 0.642, -0.92], [-4.783, 2.599, -0.92], [-4.783, 0.642, -0.92], [-7.971, -2.595, -0.92], [-1.594, 0.642, -0.92], [-1.594, 0.002, 0.92], [-4.783, 3.239, 0.92], [-7.971, 0.002, 0.92], [-7.971, -1.955, 0.92], [-4.783, 0.002, 0.92], [-4.783, -1.955, 0.92], [-3.188, -2.595, 1.841], [-6.377, 0.642, 1.841], [-3.188, 2.599, 1.841], [-3.188, 0.642, 1.841], [-6.377, -2.595, 1.841], [-6.377, -4.552, 1.841], [-6.377, -5.192, 3.682], [-3.188, 3.239, 3.682], [-6.377, 0.002, 3.682], [-6.377, -1.955, 3.682], [-3.188, 0.002, 3.682], [-3.188, -1.955, 3.682], [-4.779, 2.592, 4.588], [-4.783, 0.636, 4.606], [-7.966, -2.598, 4.591], [-1.591, 0.638, 4.602], [-4.788, -2.6, 4.594], [-7.974, 0.639, 4.608], [-1.577, -0.008, 6.446], [-4.786, -0.006, 6.456], [-7.976, -0.0, 6.462], [-7.948, -1.954, 6.419], [-4.796, -1.961, 6.428], [-4.766, 3.23, 6.423], [-6.38, 2.588, 7.298], [-3.151, 2.593, 7.315], [-3.167, 0.643, 7.354], [-6.382, 0.639, 7.37], [-6.384, -2.603, 7.381], [-6.379, -4.567, 7.404], [-3.194, -1.856, 9.086], [-3.051, 3.172, 9.156], [-6.413, -1.923, 9.206], [-6.441, 0.054, 9.256], [-3.187, 0.094, 9.293], [-0.111, 0.054, 9.313], [-4.808, 0.76, 10.056], [-4.708, 2.782, 10.074], [-7.984, 0.833, 10.138], [-4.77, -2.41, 10.186], [-7.941, -2.522, 10.428], [-1.608, 0.315, 11.124], [-5.762, -4.476, 12.005], [-4.387, 0.667, 12.076], [-2.888, -1.431, 12.128], [-7.403, -1.07, 12.202], [-6.622, 1.465, 12.341], [-3.423, 3.239, 12.392], [-5.253, -1.994, 12.506], [-7.354, -2.75, 13.963], [-1.624, -0.087, 14.184], [-8.85, -0.823, 14.295], [-4.007, -0.805, 14.277], [-3.342, 1.71, 14.321], [-6.374, -0.216, 14.345], [-4.949, -3.588, 14.325], [-5.672, 2.41, 14.371], [-2.558, -1.264, 16.344], [-6.595, 1.22, 16.366], [-1.787, 1.292, 16.334], [-7.368, -1.397, 16.327], [-3.392, 3.175, 16.373], [-4.182, 0.568, 16.386], [-5.84, -4.624, 16.355], [-4.996, -2.045, 16.33], [-5.654, 2.419, 18.394], [-6.45, -0.218, 18.428], [-1.655, -0.19, 18.46], [-7.223, -2.811, 18.475], [-3.269, 1.727, 18.455], [-4.068, -0.888, 18.439], [-8.842, -0.895, 18.448], [-4.87, -3.497, 18.418], [-2.576, -1.283, 20.557], [-6.62, 1.294, 20.499], [-1.772, 1.243, 20.58], [-7.356, -1.42, 20.544], [-3.424, 3.177, 20.538], [-4.248, 0.607, 20.523], [-5.773, -4.702, 20.561], [-4.942, -2.021, 20.52]]}}], "notes_on_the_results": {"notes": ["in its cell the two crystals have mixed, so the interface isn't abrupt: the barrier there is that of the mixed layer found, and not of the contact's own crystal and face, and the interface energy includes the heat of that reaction, as far as this thin cell and short search let it go", "the search could add or remove atoms at the chemical potentials given, as if from a reservoir, and the interface energy includes what that gained; had the two crystals been their only source, with pure elements left over, the same cells would give 0.08 J/m², or less if those elements reacted in turn"]}, "run_times": ["structure search with the learned potential PET-MAD, 3 runs (150 to 214 atoms): 710 to 1,181 s each on 16 vCPUs (AMD EPYC).", "r²SCAN relaxation in our DFT code (150 atoms): 223 s on 16 vCPUs (AMD EPYC).", "r²SCAN single point in our DFT code (150 atoms): 1,013 s on 16 vCPUs (AMD EPYC)."]}